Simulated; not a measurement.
{"material": "amorphous Zr₈₈Si₁₂ oxide", "family": "amorphous high-κ oxides", "design": {"base": "Zr", "second": "Si", "second_percent": 12, "third": null, "third_percent": 0, "fourth": null, "fourth_percent": 0, "nitrogen": 0}, "nominal_atomic_percent": {"O": 66.67, "Si": 4.0, "Zr": 29.33}, "method": "One cell of this glass, which learned potentials quenched from the melt and DFT then relaxed. One cell's values scatter about the glass's. Springs kept the hot anions from pairing. So fast a quench leaves more disorder than a real glass has, and the composition may really crystallise or unmix. VASP then calculated the cells in r²SCAN+rVV10 at one k-point, without spin. A cell counts as relaxed if no force is over 0.15 eV/Å. A learned potential proposes how the ions follow a strain or a field, and directions in which it slides are pinned. That can leave one cell's modulus a fifth too high. The moduli are Voigt's averages, an upper bound. Neighbours are counted within 1.32 times the cation's usual distance to its three nearest anions, and their means are over the cations. The mean bond length averages each kind of bond's median. The formation energy is from the elements' crystals and molecules, whose runs had their own cutoff and k-meshes, with no correction. The electrons' responses are plain r²SCAN's. The spectrum is of independent electrons on a finer mesh, with the empty bands raised by HSE06's shift. Tauc's line is fitted where α is 30,000 to 200,000 per cm, and no gap is given where it ends well below the cells' lowest transitions. The index is at 633 nm, from ε∞ in a finite field, with that spectrum's dispersion.", "check_against_measurements": {"summary": "Against measurements on dense films and bulk glasses of oxides and oxynitrides, this method's mean error, and its root-mean-square error in a change, were: density 1% low and 5% (45 cases); Young's modulus 18% low and 21% (29 cases); index 1% high and 3% (34 cases); dielectric constant κ 3% low and 37% (76 cases); Tauc gap 13% low and 23% (31 cases, and 1 with no value). Over amorphous materials of all sorts, they were 1% high and 2% for 50 bond lengths, and 1% high and 13% for 53 coordination numbers. No formation energy or thermal conductivity was compared.", "properties": {"density": {"bar": "met", "least_change_taken_as_resolved": "12%"}, "Young's modulus": {"bar": "missed, with an error in a change of 21% (23% among films), against a bar of 11% and 64% for predicting no change", "least_change_taken_as_resolved": "26%"}, "refractive index": {"bar": "missed, with an error in a change of 4.1% among films, against a bar of 3.5% and 19% for predicting no change", "least_change_taken_as_resolved": "7%"}, "dielectric constant κ": {"bar": "missed, with an error in a change of 37% (45% among films), against a bar of 15% and 90% for predicting no change", "least_change_taken_as_resolved": "57%"}, "Tauc gap": {"bar": "missed, with an error in a change of 23%, against a bar of 9% and 39% for predicting no change", "least_change_taken_as_resolved": "26%"}, "mean bond length": {"bar": "missed, with an error in a change of 2.7% among films, against a bar of 2% and 22% for predicting no change", "least_change_taken_as_resolved": "4%"}, "mean coordination number": {"bar": "missed, with an error in a change of 13% (15% among films), against a bar of 10% and 69% for predicting no change", "least_change_taken_as_resolved": "17%"}}}, "known_limit": "In the comparison with measurements, five of nine films with much La or Zr had a calculated κ of 1.6 to 1.8 times the measured one, though two of LaLuO₃ had a third too little. So a rise in κ that comes from adding either may not be real.", "atoms_in_the_cell": {"O": 66, "Si": 4, "Zr": 29}, "density_g_per_cm3": 5.024, "youngs_modulus_gpa": 117.726, "mean_coordination": 6.152, "mean_bond_length_angstrom": 2.088, "formation_energy_ev_per_atom": -3.562, "bulk_modulus_gpa": 115.164, "shear_modulus_gpa": 44.27, "failures": [], "structure_from_the_learned_potential": {"cubic_cell_side_angstrom": 10.83, "positions_angstrom": {"O": [[0.513, 10.323, 6.367], [9.721, 5.312, 4.91], [0.269, 0.698, 3.204], [0.689, 3.463, 10.184], [6.104, 2.084, 1.338], [1.496, 3.05, 4.402], [9.606, 8.229, 0.107], [7.373, 6.295, 4.744], [4.269, 4.331, 1.03], [8.596, 0.712, 1.956], [6.705, 9.646, 2.282], [3.138, 3.178, 9.889], [8.427, 0.277, 5.842], [5.768, 0.013, 4.61], [2.175, 7.923, 7.688], [2.409, 8.355, 5.055], [9.994, 2.808, 8.196], [0.35, 0.499, 9.033], [0.564, 6.233, 10.51], [10.435, 8.853, 8.612], [9.59, 2.83, 5.695], [9.703, 9.511, 3.165], [9.486, 3.64, 2.82], [1.949, 8.782, 10.495], [4.04, 2.469, 3.266], [7.773, 6.808, 9.838], [1.609, 4.01, 1.864], [5.937, 6.469, 7.706], [2.938, 0.261, 9.087], [9.185, 2.46, 10.782], [5.898, 3.828, 4.935], [7.727, 8.707, 4.67], [1.295, 1.864, 6.803], [5.579, 7.468, 1.056], [10.544, 6.48, 2.5], [5.289, 8.018, 5.447], [4.619, 9.977, 0.173], [10.673, 10.451, 0.762], [1.474, 8.691, 2.661], [7.628, 2.043, 3.795], [8.519, 6.438, 7.421], [3.505, 6.17, 9.808], [4.308, 8.715, 3.151], [10.699, 7.918, 5.146], [2.563, 6.744, 1.336], [7.897, 7.242, 2.336], [7.62, 4.02, 6.922], [1.062, 4.417, 6.478], [3.663, 10.143, 6.967], [8.636, 0.452, 8.27], [4.659, 6.072, 3.378], [2.272, 1.242, 1.086], [7.574, 9.919, 10.493], [2.585, 0.061, 4.215], [5.566, 1.194, 9.796], [9.305, 4.785, 9.264], [4.586, 8.494, 9.017], [6.166, 1.131, 7.195], [7.042, 4.352, 2.636], [6.966, 4.092, 10.52], [5.389, 3.953, 8.461], [0.123, 6.22, 7.667], [1.727, 5.865, 4.231], [3.514, 3.013, 6.29], [6.797, 9.507, 7.46], [3.251, 5.872, 6.45]], "Si": [[9.976, 3.354, 9.724], [10.049, 10.81, 2.198], [1.911, 3.111, 6.007], [7.473, 0.123, 7.161]], "Zr": [[10.2, 1.273, 6.851], [0.81, 9.631, 4.387], [2.286, 1.697, 3.033], [7.051, 7.606, 6.399], [6.182, 0.117, 0.771], [2.257, 4.847, 0.135], [7.459, 7.989, 0.561], [5.444, 3.028, 6.668], [0.672, 7.907, 0.972], [4.146, 9.772, 5.02], [7.977, 3.885, 4.571], [2.909, 7.226, 3.326], [7.582, 10.784, 3.901], [9.812, 4.585, 6.957], [3.954, 6.783, 7.974], [9.871, 6.905, 9.223], [9.213, 7.206, 3.956], [0.36, 4.649, 3.273], [5.2, 3.142, 10.44], [3.828, 8.05, 0.078], [1.417, 6.631, 6.153], [4.825, 10.47, 8.64], [7.162, 5.117, 8.701], [9.608, 10.19, 9.837], [1.848, 1.627, 10.102], [1.616, 9.807, 8.024], [5.066, 4.113, 2.916], [6.087, 7.641, 3.379], [8.056, 2.845, 1.645]]}}, "structure_relaxed_by_dft": {"cubic_cell_side_angstrom": 10.803, "positions_angstrom": {"O": [[0.479, 10.299, 6.271], [9.713, 5.289, 4.904], [0.254, 0.768, 3.176], [0.658, 3.395, 10.213], [6.043, 2.122, 1.365], [1.493, 3.043, 4.436], [9.628, 8.294, 0.125], [7.379, 6.283, 4.746], [4.226, 4.303, 1.054], [8.519, 0.751, 1.934], [6.698, 9.61, 2.251], [3.092, 3.114, 9.888], [8.389, 0.274, 5.813], [5.747, 0.007, 4.587], [2.16, 7.904, 7.673], [2.408, 8.337, 5.043], [9.995, 2.807, 8.152], [0.349, 0.497, 8.915], [0.551, 6.17, 10.477], [10.403, 8.846, 8.552], [9.573, 2.823, 5.659], [9.73, 9.514, 3.016], [9.447, 3.611, 2.791], [1.939, 8.721, 10.573], [4.037, 2.45, 3.348], [7.789, 6.815, 9.83], [1.595, 3.867, 1.895], [5.925, 6.47, 7.696], [2.913, 0.221, 9.089], [9.09, 2.433, 10.698], [5.891, 3.853, 4.94], [7.747, 8.692, 4.633], [1.323, 1.816, 6.804], [5.59, 7.419, 1.061], [10.529, 6.398, 2.493], [5.292, 8.008, 5.408], [4.658, 9.921, 0.151], [10.661, 10.74, 0.656], [1.5, 8.625, 2.654], [7.571, 2.04, 3.811], [8.49, 6.423, 7.417], [3.462, 6.117, 9.8], [4.301, 8.684, 3.122], [10.677, 7.907, 5.087], [2.56, 6.641, 1.37], [7.905, 7.231, 2.319], [7.598, 4.012, 6.928], [1.066, 4.399, 6.525], [3.649, 10.122, 6.945], [8.608, 0.48, 8.231], [4.671, 6.04, 3.387], [2.43, 1.152, 1.105], [7.563, 9.933, 10.445], [2.567, 0.057, 4.178], [5.545, 1.209, 9.785], [9.285, 4.775, 9.242], [4.546, 8.451, 9.001], [6.132, 1.13, 7.197], [7.025, 4.382, 2.642], [6.948, 4.094, 10.542], [5.364, 3.979, 8.472], [0.098, 6.236, 7.625], [1.712, 5.823, 4.22], [3.52, 3.027, 6.308], [6.779, 9.478, 7.448], [3.253, 5.883, 6.399]], "Si": [[9.938, 3.329, 9.685], [10.016, 0.086, 2.127], [1.915, 3.095, 6.037], [7.439, 0.131, 7.136]], "Zr": [[10.174, 1.264, 6.809], [0.801, 9.629, 4.301], [2.287, 1.72, 3.007], [7.041, 7.587, 6.382], [6.178, 0.152, 0.769], [2.237, 4.781, 0.157], [7.449, 8.017, 0.571], [5.446, 3.048, 6.676], [0.656, 7.774, 1.021], [4.12, 9.747, 4.991], [7.958, 3.866, 4.555], [2.92, 7.172, 3.347], [7.554, 10.76, 3.878], [9.777, 4.58, 6.948], [3.931, 6.744, 7.966], [9.858, 6.918, 9.19], [9.194, 7.165, 3.94], [0.36, 4.56, 3.306], [5.151, 3.144, 10.422], [3.808, 8.005, 0.106], [1.406, 6.624, 6.129], [4.805, 10.43, 8.643], [7.15, 5.127, 8.715], [9.588, 10.208, 9.782], [1.804, 1.54, 10.142], [1.614, 9.816, 7.904], [5.058, 4.08, 2.935], [6.08, 7.609, 3.354], [7.995, 2.898, 1.585]]}}, "run_times": ["melt and quench on the learned potential PET-MAD-S 1.6 (with VASP's single points, to correct its pressure), 6 runs (99 atoms): 5,197 to 5,425 s each on 4 vCPUs (AMD EPYC).", "r²SCAN+rVV10 relaxation in VASP, 6 runs (99 atoms): 520 to 819 s each on 16 vCPUs (AMD EPYC, Intel Xeon).", "r²SCAN response to a field in VASP, 4 runs (99 atoms): 1,145 to 1,994 s each on 16 vCPUs (AMD EPYC, Intel Xeon).", "r²SCAN+rVV10 force constants in VASP, 4 runs (99 atoms): 481 to 599 s each on 16 vCPUs (AMD EPYC, Intel Xeon).", "r²SCAN+rVV10 elastic constants in VASP, 6 runs (99 atoms): 907 to 1,068 s each on 16 vCPUs (AMD EPYC, Intel Xeon).", "HSE06 levels in VASP, 4 runs (99 atoms): 164 to 330 s each on 16 vCPUs (AMD EPYC, Intel Xeon).", "r²SCAN optical spectrum in VASP, 4 runs (99 atoms): 548 to 1,098 s each on 16 vCPUs (AMD EPYC, Intel Xeon)."]}